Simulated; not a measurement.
{"property": "hyperfine couplings of a paramagnetic defect, as ESR and ENDOR would see them", "host": "cubic BN", "formula": "BN", "defect": "Cr on a site of B", "symbol": "Cr_B", "charge": -2, "spin_S": "5/2", "method": "Every coupling is calculated by DFT, and not measured, in the plane-wave PAW program VASP 6.6.1 (a patched build), with the tensors as in Szász, Hornos, Marsman and Gali (Phys. Rev. B 88, 075202). Each is under its method's name: the screened hybrid HSE06; DD-PBE0, an unscreened hybrid with a share of 1/ε∞ = 0.224 of exact exchange (with ε∞ from r²SCAN in our DFT code); the meta-GGA r²SCAN; or the GGA PBEsol. With less exact exchange a trapped carrier tends to spread further. The cell has 216 sites, on r²SCAN's lattice from our DFT code, with the Γ point alone, a cutoff of 400 eV and the PAW files B, Cr_pv and N. The starting structure and the spin came from an earlier search over sites, shapes and spins, in r²SCAN and HSE06 in our DFT code. HSE06 relaxed it at that spin, aiming at forces under 0.05 eV/Å. Each method was then made self-consistent at that one structure and spin, from HSE06's orbitals. The contact term includes VASP's perturbative term for the core's polarisation at B, Cr and N, which VASP finds with a GGA's potential in every method. No zero-field splitting is given, since this method can't give one for spins on heavier atoms or on separate anions. The calculation is scalar-relativistic, with no spin–orbit coupling, and so has no g shift and no orbital term. It has no vibrations either. Nuclear spins, moments and abundances are from EasySpin's table, after Stone (IAEA INDC(NDS)-0658 and 0650).", "lab_check": "For transition-metal guests' own nuclei, the method missed its check against 28 measured couplings: HSE06's median error in a coupling's size was 39%, with 8 within 30%. DD-PBE0's was 39%, r²SCAN's 51% and PBEsol's 48%. Even the 16 d³ and d⁵ ions of V to Fe, which have little orbital moment, were all too small in size in HSE06, by 30 to 57%. The 5 d⁷ and d⁸ ions of Co, Ni and Cu, whose orbital term is left out, were all too large, by 15 to 216%. For nuclei other than transition-metal guests' own, the method passed its check against 73 measured couplings of 45 centres: HSE06's median error in a coupling's size was 7%, with 65 within 30%. DD-PBE0's was 7%, r²SCAN's 10% and PBEsol's 19%. HSE06's median error in 16 measured quadrupole couplings' sizes was 8%, and 58 of 71 centres had the point group of their source's model. Signs weren't checked, and many of the measured values were read from abstracts or from others' tables. Another 8 measured centres have no finished calculation.", "known_error": "In tests in HSE06 on a few centres, the largest coupling of the atom with the most spin changed by up to 7% in a cell twice as large (5 centres, in SiC, AlN, Si₃N₄ and HfO₂), by up to 3% with a higher cutoff and finer grids (9 centres), and by under 1% when relaxed further (10). In the first two of those tests, weaker couplings changed by up to 11% and 6%. All of those were at the Γ point. For five more centres in smaller cells of InGaZnO₄, In₂O₃ and ZnO, three of them at a mean-value point, the higher cutoff and finer grids changed none by over 4%. In narrower gaps the spin reaches further, and the errors are larger: for Se⁺ in Si, in PBEsol, 512 sites on a mesh changed the nearest Si's coupling by about 20%, and a weaker one by over a factor of two. Each PAW file was tested on a few small radicals or free ions, against all-electron X2C in PySCF in the same functional, with the coupling's operator by our own code. Each isotope below has VASP's error in a for the worst test with s-like spin, and for the worst with pure p or d spin, whose a comes from polarisation alone, where there was such a test. Those errors are percentages of the all-electron HSE06 value, and a positive one lies on the side away from zero. With p or d spin, much of r²SCAN's and PBEsol's difference from HSE06 in a is this error in the core's treatment, so b and the atoms' spins compare the functionals more fairly. The field gradients weren't tested in that way. Quadrupole couplings of B, Zn, Ga, Ge and In may be somewhat off. Searching 47 defects again, with three times the random moves, found a state that was over 0.1 eV lower at 5 of their 154 stable charges (3%), all in oxides.", "definitions": "Couplings are for H = S·A·I, with the state's whole spin S, and include the sign of the isotope's magnetic moment. The isotropic part a is the contact term. The axial part b is half of the dipolar principal value of largest size, so an axial tensor has a + 2b along its axis and a − b across it. At g = 2, 28.0 MHz splits a line by 1 mT. Vzz is the electric field gradient's principal value of largest size, and η is |Vxx − Vyy|/|Vzz|. In the methods other than HSE06, b and Vzz are from the principal values whose axes lie nearest to HSE06's. An atom's spin is the net spin, in electrons, of all the space that is nearer to it than to any other atom, so a vacancy's is shared among its neighbours. The parts by angular momentum are those within its PAW sphere, which misses much of a diffuse orbital and can take in some of a neighbour's. Places are in Å from the defect's middle. They and the axes are in the Cartesian frame of the primitive cell below. A small v is a vacancy.", "notes": ["Spin lies in the d shell of Cr. Except in high-spin d⁵ and octahedral d³, the missing orbital term can change its couplings by up to a factor of three, or even their sign."], "structure_in_HSE06": {"in_words": "One Cr lies on a 4-fold site of B, with 4 N at 1.88 Å.", "atoms_as_element_x_y_z_spin": ["Cr 0.00 0.00 0.00 3.67", "N -1.08 -1.08 1.08 0.07", "N 1.08 1.08 1.08 0.07", "N 1.08 -1.08 -1.08 0.07", "N -1.08 1.08 -1.08 0.07"]}, "spin_on_all_atoms_by_element": {"HSE06": {"B": 0.69, "Cr": 3.67, "N": 0.64}, "DD-PBE0": {"B": 0.7, "Cr": 3.65, "N": 0.65}, "r²SCAN": {"B": 0.79, "Cr": 3.51, "N": 0.7}, "PBEsol": {"B": 0.9, "Cr": 3.29, "N": 0.81}}, "isotopes": {"⁵³Cr": {"I": "3/2", "γ/2π_MHz/T": -2.411, "Q_barn": -0.15, "natural_abundance_percent": 9.501, "tests_on_radicals": {"with pure d spin": {"all_electron_a_in_HSE06_MHz": 62.9, "VASP's_error_percent": {"HSE06": 1, "r²SCAN": 27, "PBEsol": 7}}}}, "¹¹B": {"I": "3/2", "γ/2π_MHz/T": 13.663, "Q_barn": 0.04059, "natural_abundance_percent": 80.1, "tests_on_radicals": {"with s-like spin": {"all_electron_a_in_HSE06_MHz": 375, "VASP's_error_percent": {"HSE06": 1, "r²SCAN": 2, "PBEsol": 4}}, "with pure p spin": {"all_electron_a_in_HSE06_MHz": -22.0, "VASP's_error_percent": {"HSE06": 99, "r²SCAN": -81, "PBEsol": 5}}, "VASP's_error_in_b_in_HSE06_percent": 2}}, "¹⁴N": {"I": "1", "γ/2π_MHz/T": 3.078, "Q_barn": 0.02044, "natural_abundance_percent": 99.632, "tests_on_radicals": {"with s-like spin": {"all_electron_a_in_HSE06_MHz": 127, "VASP's_error_percent": {"HSE06": 2, "r²SCAN": 13, "PBEsol": 5}}, "with pure p spin": {"all_electron_a_in_HSE06_MHz": 26.2, "VASP's_error_percent": {"HSE06": 6, "r²SCAN": 67, "PBEsol": 22}}, "VASP's_error_in_b_in_HSE06_percent": 3}}}, "about_the_shells": "No symmetry was imposed on the runs. The approximate point group has those of the crystal's operations that keep the nearby atoms within 0.07 Å (0.2 Å in a flexible network, if its bonds match), and the main spins and their couplings within 15%, in HSE06 or on a mesh if one was run. Spins and tensors are averaged over it, since the supercell and its k-point often have less symmetry than the defect. Where they split like nuclei by more than that, the group found is too low. A shell is the nuclei of one element that lie about as far from the defect's middle and whose principal values match within about 5% of the largest, by symmetry or by chance. Its values are their mean, and its place, neighbours and axis are those of one of them. Only the defect's own atoms, those with the most spin and the most strongly coupled are given, and none that lies nearly as close to the defect's image in the next cell. The values are for one frozen structure, whose spin can be gathered on fewer atoms than ESR finds. A real centre that hops or tunnels between like distortions shows their average, and one on another of the host's sites may differ.", "approximate_point_group": "Td", "shells": [{"nucleus": "⁵³Cr", "count": 1, "role": "the defect's own and the one with the most spin in HSE06", "place_Å": "0.00 0.00 0.00", "neighbours": "4 N at 1.88 Å", "spin_on_each_atom": {"HSE06": 3.673, "DD-PBE0": 3.648, "r²SCAN": 3.509, "PBEsol": 3.286}, "spin_in_its_sphere_in_HSE06": {"s": 0.03, "p": 0.158, "d": 3.483}, "isotropic_a_MHz": {"HSE06": 13.7, "DD-PBE0": 13.8, "r²SCAN": 9.21, "PBEsol": 11.9}, "core's_part_of_a_in_HSE06_MHz": 38.5, "axial_b_MHz": {"HSE06": 0.0, "DD-PBE0": 0.0, "r²SCAN": 0.0, "PBEsol": 0.0}, "principal_values_in_HSE06_MHz": [13.7, 13.7, 13.7], "quadrupole_coupling_eQVzz/h_MHz": {"HSE06": 0.0, "DD-PBE0": 0.0, "r²SCAN": 0.0, "PBEsol": 0.0}}, {"nucleus": "¹¹B", "count": 12, "place_Å": "1.83 -1.83 -0.03", "from_the_nearest_atom_with_the_most_spin_Å": 2.58, "neighbours": "4 N at 1.48 to 1.59 Å", "spin_on_each_atom": {"HSE06": 0.039, "DD-PBE0": 0.039, "r²SCAN": 0.038, "PBEsol": 0.04}, "spin_in_its_sphere_in_HSE06": {"s": 0.002, "p": 0.007}, "isotropic_a_MHz": {"HSE06": 2.21, "DD-PBE0": 2.21, "r²SCAN": 2.63, "PBEsol": 2.24}, "core's_part_of_a_in_HSE06_MHz": -0.19, "axial_b_MHz": {"HSE06": 1.12, "DD-PBE0": 1.12, "r²SCAN": 1.07, "PBEsol": 1.03}, "principal_values_in_HSE06_MHz": [4.46, 1.22, 0.96], "axis_of_b_in_HSE06": "0.71 -0.71 0.00", "quadrupole_coupling_eQVzz/h_MHz": {"HSE06": -0.82, "DD-PBE0": -0.82, "r²SCAN": -0.79, "PBEsol": -0.68}, "η_in_HSE06": 0.2}, {"nucleus": "¹⁴N", "count": 4, "place_Å": "1.08 -1.08 -1.08", "from_the_nearest_atom_with_the_most_spin_Å": 1.88, "neighbours": "3 B at 1.48 Å and 1 Cr at 1.88 Å", "spin_on_each_atom": {"HSE06": 0.073, "DD-PBE0": 0.074, "r²SCAN": 0.08, "PBEsol": 0.089}, "spin_in_its_sphere_in_HSE06": {"s": -0.004, "p": 0.002}, "isotropic_a_MHz": {"HSE06": -2.27, "DD-PBE0": -2.21, "r²SCAN": -1.41, "PBEsol": -1.62}, "core's_part_of_a_in_HSE06_MHz": -0.14, "axial_b_MHz": {"HSE06": 0.25, "DD-PBE0": 0.26, "r²SCAN": 0.38, "PBEsol": 0.41}, "principal_values_in_HSE06_MHz": [-2.52, -2.52, -1.78], "axis_of_b_in_HSE06": "0.58 -0.58 -0.58", "quadrupole_coupling_eQVzz/h_MHz": {"HSE06": -3.0, "DD-PBE0": -2.99, "r²SCAN": -2.9, "PBEsol": -2.47}, "η_in_HSE06": 0.0}, {"nucleus": "¹⁴N", "count": 12, "place_Å": "2.75 -2.75 -0.91", "from_the_nearest_atom_with_the_most_spin_Å": 4.0, "neighbours": "4 B at 1.53 to 1.58 Å", "spin_on_each_atom": {"HSE06": 0.01, "DD-PBE0": 0.01, "r²SCAN": 0.011, "PBEsol": 0.012}, "spin_in_its_sphere_in_HSE06": {"s": 0.003, "p": 0.005}, "isotropic_a_MHz": {"HSE06": 2.0, "DD-PBE0": 2.03, "r²SCAN": 2.3, "PBEsol": 2.56}, "core's_part_of_a_in_HSE06_MHz": -0.04, "axial_b_MHz": {"HSE06": 0.15, "DD-PBE0": 0.15, "r²SCAN": 0.15, "PBEsol": 0.15}, "principal_values_in_HSE06_MHz": [2.29, 1.86, 1.84], "axis_of_b_in_HSE06": "0.67 -0.67 -0.32", "quadrupole_coupling_eQVzz/h_MHz": {"HSE06": -0.64, "DD-PBE0": -0.63, "r²SCAN": -0.6, "PBEsol": -0.54}, "η_in_HSE06": 0.03}, {"nucleus": "¹⁴N", "count": 12, "place_Å": "2.72 0.90 -0.90", "from_the_nearest_atom_with_the_most_spin_Å": 3.0, "neighbours": "4 B at 1.55 to 1.59 Å", "spin_on_each_atom": {"HSE06": 0.014, "DD-PBE0": 0.015, "r²SCAN": 0.014, "PBEsol": 0.015}, "spin_in_its_sphere_in_HSE06": {"s": 0.002, "p": 0.004}, "isotropic_a_MHz": {"HSE06": 1.66, "DD-PBE0": 1.69, "r²SCAN": 1.76, "PBEsol": 1.84}, "core's_part_of_a_in_HSE06_MHz": -0.03, "axial_b_MHz": {"HSE06": 0.22, "DD-PBE0": 0.22, "r²SCAN": 0.21, "PBEsol": 0.2}, "principal_values_in_HSE06_MHz": [2.1, 1.44, 1.44], "axis_of_b_in_HSE06": "0.95 0.21 -0.21", "quadrupole_coupling_eQVzz/h_MHz": {"HSE06": -0.18, "DD-PBE0": -0.18, "r²SCAN": -0.17, "PBEsol": -0.17}, "η_in_HSE06": 0.22}, {"nucleus": "¹¹B", "count": 6, "place_Å": "0.00 -3.61 0.00", "from_the_nearest_atom_with_the_most_spin_Å": 3.61, "neighbours": "4 N at 1.55 to 1.57 Å", "spin_on_each_atom": {"HSE06": 0.004, "DD-PBE0": 0.005, "r²SCAN": 0.006, "PBEsol": 0.007}, "spin_in_its_sphere_in_HSE06": {"p": 0.001}, "isotropic_a_MHz": {"HSE06": -0.11, "DD-PBE0": -0.11, "r²SCAN": -0.01, "PBEsol": -0.1}, "core's_part_of_a_in_HSE06_MHz": -0.03, "axial_b_MHz": {"HSE06": 0.48, "DD-PBE0": 0.48, "r²SCAN": 0.46, "PBEsol": 0.44}, "principal_values_in_HSE06_MHz": [0.86, -0.66, -0.53], "axis_of_b_in_HSE06": "0.00 1.00 0.00", "quadrupole_coupling_eQVzz/h_MHz": {"HSE06": -0.26, "DD-PBE0": -0.25, "r²SCAN": -0.25, "PBEsol": -0.22}, "η_in_HSE06": 0.63}, {"nucleus": "¹⁴N", "count": 4, "place_Å": "-2.71 -2.71 -2.71", "from_the_nearest_atom_with_the_most_spin_Å": 4.69, "neighbours": "4 B at 1.56 to 1.57 Å", "spin_on_each_atom": {"HSE06": 0.001, "DD-PBE0": 0.001, "r²SCAN": 0.002, "PBEsol": 0.003}, "spin_in_its_sphere_in_HSE06": {"s": 0.001}, "isotropic_a_MHz": {"HSE06": 0.65, "DD-PBE0": 0.68, "r²SCAN": 0.85, "PBEsol": 1.13}, "core's_part_of_a_in_HSE06_MHz": 0.02, "axial_b_MHz": {"HSE06": 0.04, "DD-PBE0": 0.04, "r²SCAN": 0.04, "PBEsol": 0.04}, "principal_values_in_HSE06_MHz": [0.74, 0.61, 0.61], "quadrupole_coupling_eQVzz/h_MHz": {"HSE06": 0.06, "DD-PBE0": 0.06, "r²SCAN": 0.06, "PBEsol": 0.05}}, {"nucleus": "¹¹B", "count": 12, "place_Å": "-3.61 -1.80 -1.80", "from_the_nearest_atom_with_the_most_spin_Å": 4.41, "neighbours": "4 N at 1.55 to 1.57 Å", "spin_on_each_atom": {"HSE06": 0.005, "DD-PBE0": 0.005, "r²SCAN": 0.007, "PBEsol": 0.008}, "spin_in_its_sphere_in_HSE06": {"p": 0.002}, "isotropic_a_MHz": {"HSE06": 0.2, "DD-PBE0": 0.2, "r²SCAN": 0.34, "PBEsol": 0.16}, "core's_part_of_a_in_HSE06_MHz": -0.07, "axial_b_MHz": {"HSE06": 0.25, "DD-PBE0": 0.24, "r²SCAN": 0.23, "PBEsol": 0.22}, "principal_values_in_HSE06_MHz": [0.69, -0.13, 0.04], "axis_of_b_in_HSE06": "0.79 0.43 0.43", "quadrupole_coupling_eQVzz/h_MHz": {"HSE06": -0.25, "DD-PBE0": -0.25, "r²SCAN": -0.23, "PBEsol": -0.2}, "η_in_HSE06": 0.03}], "agreement_between_methods": {"about": "Each is against HSE06. The overlap is 1 − Σ|s − s′|/Σ(|s| + |s′|) over all atoms, and is 1 where their spins are the same. The counts and the mean are over the shells above that have a principal value of 5 MHz or more in HSE06, and the mean is of the changes' sizes, in the principal value whose axis lies nearest to that of HSE06's largest. DD-PBE0 has nearly HSE06's share of exact exchange in this host, so their agreement is little test.", "DD-PBE0": {"overlap_of_the_atoms'_spins": 1.0, "shells_with_the_same_sign_of_a": "1 of 1", "mean_change_in_the_largest_principal_value_percent": 1}, "r²SCAN": {"overlap_of_the_atoms'_spins": 0.96, "shells_with_the_same_sign_of_a": "1 of 1", "mean_change_in_the_largest_principal_value_percent": 33}, "PBEsol": {"overlap_of_the_atoms'_spins": 0.92, "shells_with_the_same_sign_of_a": "1 of 1", "mean_change_in_the_largest_principal_value_percent": 13}}, "host_crystal": {"space_group": "F-43m", "primitive_cell_Å": ["1.8049 -1.8049 0.0000", "-1.8049 0.0000 -1.8049", "1.8049 1.8049 0.0000"], "supercell_matrix": [[-3, 0, 3], [-3, 0, -3], [-3, -6, -3]], "nearest_image_Å": 10.8}, "run_times": ["a rough start in PBEsol or PBEsol+U, an HSE06 relaxation, and the couplings in HSE06 and then in the three other methods, in VASP (216 atoms): 2,945 s on 16 vCPUs (AMD EPYC)."]}